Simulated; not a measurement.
{"formula": "RbSb2", "space_group": "C2/m", "property": "doping limits", "method": {"name": "r²SCAN+rVV10 supercells of the charged native defects, at one k-point, corrected for their size, and set against HSE06's band edges", "program": "VASP 6.6.1, with our DFT code for the band edges and the permittivity, and pydefect 0.10.1 for the correction", "known_error": "Where two crystals' limits differed by 0.75 eV or more, the one with the lower value had reached the higher measured carrier density in 26 of 26 p-type pairs, mostly against three oxides, and 36 of 47 n-type ones, and in wide gaps the limits can be too hopeful by 0.7 eV or more."}, "notes": ["A limit is the Fermi level at which the first of these native defects costs nothing, and says nothing of whether a dopant dissolves or is shallow.", "The remaining notes are on the crystal's structure and ground state.", "Without spin–orbit coupling, a narrow gap in r²SCAN+rVV10 of a compound of Sb, Te, Hg or Tl can be too wide as well as too narrow."], "values": {"host_band_gap_eV": 0.88, "p_type_limit_above_valence_band_eV": -0.89, "n_type_limit_below_conduction_band_eV": -0.19, "growth_for_these_limits": "the best for each doping"}, "structure": {"cell": {"a": 13.911, "b": 4.166, "c": 8.592, "beta": 105.25}, "sites": [["Rb", "4i", 0.1637, 0, 0.1993], ["Sb", "4i", 0.0968, 0, 0.6093], ["Sb", "4i", 0.4331, 0, 0.1847]], "relaxed_in": "r²SCAN+rVV10", "starting_structure": "a calculated one from the Materials Project"}, "ground_state": {"method": "r²SCAN+rVV10", "program": "our DFT code", "energy_above_hull_meV_per_atom": 0, "magnetic_order": "none"}, "notes_on_the_results": {"notes": ["The limits are from vacancies of Rb and Sb; interstitial Rb and Sb; the antisites Rb on Sb and Sb on Rb. Net charges are in brackets, with any spin. The elements' usual charges are no guide here, so each is taken with its electrons paired at growing charges of both signs, up to one that is too great for it, and beyond 4 only as far as its ions' full charges lead. One that involves only Rb keeps its usual charge, though. Unpaired electrons are tried where one of those states has a level for them. A listed state needn't be the defect's stable one anywhere in the gap, and at a high charge may include carriers that the host traps beside it. A defect that rebuilds its bonds in a way that wasn't calculated may cost less, which would make a limit too hopeful. The supercell has 48 atoms, and its images lie 12.0 Å apart. There, at one mean-value k-point, away from Γ, VASP relaxed 69 defect structures with PBEsol, and then, with r²SCAN+rVV10, each defect's best at each charge that it held. A relaxation stops, often at its first step in the second functional, once it is predicted to gain under 4 meV more in the first or 8 meV in the second, and that gain is counted. One that runs out of steps may have up to 50 meV left. The size correction (after Kumagai and Oba) uses a static permittivity of 7.3 to 12.7 by axis.", "Aligned by the mean electrostatic potential, HSE06's valence-band top lies 0.16 eV below r²SCAN+rVV10's, and its conduction-band bottom 0.13 eV above r²SCAN+rVV10's, whose gap is 0.59 eV with the supercell's settings. These values leave out spin–orbit coupling, which narrows the ground state's gap by 0.05 eV. The chemical potentials are bounded by the crystal's competing phases, calculated in our DFT code with r²SCAN+rVV10 at 0 K. Any lower form of its own formula is ignored.", "p-type limit: −0.89 eV, counted from the valence-band top into the gap, and so inside the band. Only with the Fermi level there would Rb on Sb (2+) cost nothing. This is in the growth that favours p-type doping most, with chemical potentials, counted from the elements at 0 K, of −1.20 eV for Rb and 0.00 eV for Sb, in equilibrium with elemental Sb.", "In that growth, with the Fermi level at the valence-band top, the formation energies, in the order in which the donors would pin it, are 1.79 eV for Rb on Sb (2+), 1.40 eV for interstitial Sb (+) and 1.61 eV for interstitial Rb (+). Rb on Sb (2+) has 3 Rb at 3.59 to 3.91 Å and 5 Sb at 3.70 to 3.96 Å, where Sb had 2 Sb at 2.83 Å and 2 Rb at 3.78 to 3.83 Å, and lies 1.5 Å off the site, and one Rb atom has moved 1.1 Å away from the defect's site.", "n-type limit: −0.19 eV, counted from the conduction-band bottom into the gap, and so inside the band. Only with the Fermi level there would the Rb vacancy (−) and the Sb vacancy (−) cost nothing. By HSE06's edges that is too near the edge to tell whether n-type doping is hindered. This is in the growth that favours n-type doping most, with chemical potentials, counted from the elements at 0 K, of −1.14 eV for Rb and −0.03 eV for Sb.", "In that growth, with the Fermi level at the conduction-band bottom, the formation energies, in the order in which the acceptors would pin it, are 0.19 eV for the Rb vacancy (−), 0.19 eV for the Sb vacancy (−), 0.86 eV for Sb on Rb (2−), 1.88 eV for interstitial Sb (3−), 1.32 eV for interstitial Sb (2−, spin 1/2), 1.38 eV for Rb on Sb (2−), 0.83 eV for Sb on Rb (−, spin 1/2), 0.97 eV for interstitial Sb (−) and 1.38 eV for Rb on Sb (−, spin 1/2). Where a defect costs more at a greater charge, by these energies it never takes that charge with the Fermi level in the gap. Around the Rb vacancy (−), its 9 nearest Sb (at first 3.78 to 4.36 Å away) move by under 0.05 Å on average, and its 2 nearest Rb (at first 4.17 Å away) move about 0.25 Å inwards.", "The Sb vacancy (+), interstitial Sb (3+), interstitial Sb (2+), Rb on Sb (4+), Rb on Sb (+), Rb on Sb (3+), Sb on Rb (2+) and Sb on Rb (+) are left out, since each doesn't hold that charge here, and takes electrons from the valence band or from distant atoms. The Sb vacancy (3−), the Sb vacancy (2−), Rb on Sb (4−), Rb on Sb (3−), Sb on Rb (4−) and Sb on Rb (3−) are left out, since each doesn't hold that charge here, and gives electrons to the conduction band or to distant atoms. Whether a defect holds a charge was tested only in PBEsol or r²SCAN, so a state that is left out might be held with the Fermi level between r²SCAN's band edge and HSE06's. Both limits lie beyond r²SCAN's own band edges, so such a state could pin the Fermi level sooner. A hole or an electron in a wide orbital that is made of a band's own states is taken to move with that band's edge from r²SCAN to HSE06. The formation energies above include that change, which is 0.27 eV for interstitial Sb (3−) and 0.13 eV for interstitial Sb (2−, spin 1/2). Far inside a band, a charge state that wasn't calculated can form first. So may one that the defect doesn't hold at the band's edge. Such a limit can therefore be too hopeful, by up to about 1 eV."]}, "run_times": {"this_property": ["Our DFT code, r²SCAN single point, 2 runs (6 atoms): 6 s (36 k-points) and 29 s (200 k-points) on 4 vCPUs.", "Our DFT code, r²SCAN single point with band energies (6 atoms, 120 k-points, bands at 168 k-points): 10 s on 16 vCPUs (AMD EPYC).", "Our DFT code, r²SCAN single point with band energies (6 atoms, 120 k-points, bands at 35 k-points): 13 s on 4 vCPUs (AMD EPYC).", "Our DFT code, HSE06 single point with band energies (6 atoms, 80 k-points, bands at 4 k-points): 2.6 min on 16 vCPUs (AMD EPYC).", "Our DFT code, r²SCAN single point with band energies (6 atoms, 96 k-points, bands at 4 k-points): 10 s on 4 vCPUs (AMD EPYC).", "Our DFT code, r²SCAN DFPT Γ-point phonons, permittivity and Born charges with their ground state (6 atoms, 120 k-points, 605-point k-mesh for the density and further k-points of its own for the field's response): 52 s on 16 vCPUs (AMD EPYC).", "pydefect, finite-size charge corrections, 81 runs: 2 to 3 s each on 4 vCPUs, summing to 2.9 min.", "Its runs, timed or not, include those on the perfect crystal, and any on an element, but not those behind its hull of competing phases."]}}